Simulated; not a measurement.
{"formula": "MnSiON", "space_group": "Pca2_1", "property": "orbital make-up of the electronic states", "method": {"name": "r²SCAN, with Löwdin's projections of the states", "program": "our DFT code", "known_error": "In our tests on 61 crystals, our DFT code and VASP agreed within 0.05 eV on a centre and 1 point on a share nine times in ten, but another choice of orbitals often changes a share by 10 to 60% of itself, and typically moves a centre by 0.1 eV, or by 0.3 for an early metal's d and 0.7 for a metal's p."}, "notes": ["Our DFT code projects the states on free atoms' orbitals, made orthogonal by Löwdin's method, and our own script averages over energy, so counts and shares are approximate.", "A shell's centre is the mean energy of the middle 80% of its filled states, over all its element's atoms, and its marks are the means around their 10% and 90% points. Its count includes its share of the bonds, so a formally empty shell has one too.", "Energies are from the Fermi level, and states are counted down to −12 eV. A shell may have gaps between its marks, so its centre is a mean and needn't be a level. Weight in a distant band can pull a mark far out, and the centre too.", "Densities of states are of both spins, and are converged to about 5%, except beside narrow peaks and in dips. Those at the Fermi level are averaged over about 0.1 eV, so beside a steep edge they take in its tail.", "The rest of the states lies in shells that aren't named, such as most elements' outer s, or in no orbital, as between the atoms. Most metals' empty p shells aren't projected on, so their neighbours' counts and shares take in part of that weight.", "The remaining notes are on the crystal's structure and ground state.", "r²SCAN can give a metal moments that are too large, or that the real one lacks, and can choose the wrong order."], "caution": "Some of these results are doubtful; see the notes after them.", "values": {"filled_shells": {"Mn 3d": {"electrons_per_atom": 5.2, "centre_eV": -3.58, "lower_mark_eV": -6.2, "upper_mark_eV": -1.5}, "Si 3p": {"electrons_per_atom": 1.5, "centre_eV": -5.16, "lower_mark_eV": -9.0, "upper_mark_eV": -1.0}, "O 2p": {"electrons_per_atom": 5.1, "centre_eV": -6.33, "lower_mark_eV": -10.0, "upper_mark_eV": -3.1}, "N 2p": {"electrons_per_atom": 4.5, "centre_eV": -5.13, "lower_mark_eV": -7.5, "upper_mark_eV": -1.9}}, "states_at_the_fermi_level_per_eV_per_atom": 0.033, "mean_states_per_eV_per_atom_in_ranges_from_the_fermi_level": {"−1.5 to 0 eV": 0.24, "−0.3 to 0 eV": 0.064, "0 to 0.3 eV": 0.12, "0 to 1.5 eV": 0.17}, "shares_at_the_fermi_level_percent": {"Mn 3d": 34, "N 2p": 23, "Si 3p": 20, "O 2p": 8, "the rest": 15}, "states_at_the_fermi_level_per_eV_per_atom_of_its_element": {"Mn 3d": 0.045, "Si 3p": 0.026, "O 2p": 0.01, "N 2p": 0.03}}, "structure": {"cell": {"a": 6.37, "b": 6.754, "c": 4.165}, "sites": [["Mn", "4a", 0.109, 0.1138, 0], ["Si", "4a", 0.0922, 0.6476, 0.0721], ["O", "4a", 0.0731, 0.4306, 0.876], ["N", "4a", 0.0645, 0.1445, 0.4826]], "relaxed_in": "r²SCAN", "starting_structure": "a calculated one from the Open Quantum Materials Database"}, "ground_state": {"method": "r²SCAN", "program": "our DFT code", "energy_above_hull_meV_per_atom": 548, "magnetic_order": "antiferromagnetic"}, "notes_on_the_results": {"notes": ["What a shell has below the lowest energy that is counted, as in the 2s bands of N, O and F, is left out, so its count can be short. That limit may run through a band here, so the marks and centres of O 2p may depend on it.", "Within 1.5 eV of the Fermi level the density of states, per eV and atom and averaged over about 0.1 eV, is highest (0.41) at the upper end of that range. Within 1.5 eV of the Fermi level it is lowest (0.028) at −0.05 eV.", "The remaining notes are on the crystal's structure and ground state.", "Started from a learned potential's guess instead, DFT relaxes the crystal into another form, with space group Pca2_1 and 13.12 Å³ per atom, which is 50 meV per atom lower, and which the energy above the hull doesn't count.", "The ground state's bands, in r²SCAN, touch or overlap only slightly, and that functional can close a real gap."]}, "run_times": {"this_property": ["Our DFT code, r²SCAN single point with density of states (32 atoms, 162 k-points, 880-point k-mesh for the density of states, spin-polarised): 2.2 min on 16 vCPUs (AMD EPYC)."]}}